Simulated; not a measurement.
{"formula": "Eu3Cu8Sn4", "space_group": "P6_3mc", "property": "orbital make-up of the electronic states", "method": {"name": "r²SCAN, with Löwdin's projections of the states", "program": "our DFT code", "known_error": "In our tests on 61 crystals, our DFT code and VASP agreed within 0.05 eV on a centre and 1 point on a share nine times in ten, but another choice of orbitals often changes a share by 10 to 60% of itself, and typically moves a centre by 0.1 eV, or by 0.3 for an early metal's d and 0.7 for a metal's p."}, "notes": ["Our DFT code projects the states on free atoms' orbitals, made orthogonal by Löwdin's method, and our own script averages over energy, so counts and shares are approximate.", "A shell's centre is the mean energy of the middle 80% of its filled states, over all its element's atoms, and its marks are the means around their 10% and 90% points. Its count includes its share of the bonds, so a formally empty shell has one too.", "Energies are from the Fermi level, and states are counted down to −12 eV, or −17 for Eu 5d, Sn 5s and Sn 5p. A shell may have gaps between its marks, so its centre is a mean and needn't be a level. Weight in a distant band can pull a mark far out, and the centre too.", "Densities of states are of both spins, and are converged to about 5%, except beside narrow peaks and in dips. Those at the Fermi level are averaged over about 0.1 eV, so beside a steep edge they take in its tail.", "The rest of the states lies in shells that aren't named, such as most elements' outer s, or in no orbital, as between the atoms. Most metals' empty p shells aren't projected on, so their neighbours' counts and shares take in part of that weight.", "The d shell of Eu is wide enough to take in part of the neighbours' states, so its weight in the filled states and at the Fermi level can be too high.", "These states are calculated without spin–orbit coupling, which would split Eu 4f and Sn 5p.", "The remaining notes are on the crystal's structure and ground state.", "r²SCAN puts Eu's filled 4f levels too high, which narrows the gap of a compound of divalent Eu or closes it, and its volume can be 5% too small.", "r²SCAN can choose the wrong magnetic order in a metal."], "caution": "The crystal's structure or ground state is in some doubt; see the notes after the results.", "values": {"filled_shells": {"Eu 5d": {"electrons_per_atom": 1.8, "centre_eV": -2.81, "lower_mark_eV": -7.7, "upper_mark_eV": -0.4}, "Eu 4f": {"electrons_per_atom": 6.8, "centre_eV": -0.35, "lower_mark_eV": -0.5, "upper_mark_eV": -0.2}, "Cu 3d": {"electrons_per_atom": 9.8, "centre_eV": -3.09, "lower_mark_eV": -4.2, "upper_mark_eV": -2.1}, "Sn 5s": {"electrons_per_atom": 1.4, "centre_eV": -7.78, "lower_mark_eV": -9.3, "upper_mark_eV": -3.2}, "Sn 5p": {"electrons_per_atom": 3.2, "centre_eV": -2.75, "lower_mark_eV": -5.4, "upper_mark_eV": -0.5}}, "states_at_the_fermi_level_per_eV_per_atom": 0.53, "mean_states_per_eV_per_atom_in_ranges_from_the_fermi_level": {"−1.5 to 0 eV": 1.39, "−0.3 to 0 eV": 1.61, "0 to 0.3 eV": 0.44, "0 to 1.5 eV": 0.35}, "shares_at_the_fermi_level_percent": {"Eu 4f": 31, "Sn 5p": 25, "Eu 5d": 19, "Cu 3d": 10, "Sn 5s": 1, "the rest": 14}, "states_at_the_fermi_level_per_eV_per_atom_of_its_element": {"Eu 5d": 0.51, "Eu 4f": 0.84, "Cu 3d": 0.097, "Sn 5s": 0.028, "Sn 5p": 0.49}}, "structure": {"cell": {"a": 9.18, "c": 7.761}, "sites": [["Eu", "6c", 0.4751, 0.5249, 0], ["Cu", "2a", 0, 0, 0.2273], ["Cu", "2b", "1/3", "2/3", 0.3303], ["Cu", "6c", 0.0987, 0.9013, 0.9794], ["Cu", "6c", 0.1615, 0.8385, 0.6739], ["Sn", "2b", "1/3", "2/3", 0.6855], ["Sn", "6c", 0.1671, 0.8329, 0.2949]], "relaxed_in": "r²SCAN", "starting_structure": "a measured one from the Crystallography Open Database"}, "ground_state": {"method": "r²SCAN", "program": "our DFT code", "energy_above_hull_meV_per_atom": 15, "magnetic_order": "antiferromagnetic", "kind_of_order_is_decided_in_this_method": false}, "notes_on_the_results": {"notes": ["Within 1.5 eV of the Fermi level the density of states, per eV and atom and averaged over about 0.1 eV, is highest (5.09) at −0.35 eV. It stays above half of that from −0.47 to −0.23 eV. Within 1.5 eV of the Fermi level it is lowest (0.23) at +0.40 eV.", "The remaining notes are on the crystal's structure and ground state.", "The magnetic order is undecided, since the lowest states are too close to rank with confidence.", "Spin–orbit coupling takes the ground state's density of states at the Fermi level from 0.53 to 0.70 per eV per atom. So large a change may come from a sharp peak, and is then unreliable."]}, "run_times": {"this_property": ["Our DFT code, r²SCAN single point with density of states (60 atoms, 75 k-points, 405-point k-mesh for the density of states, spin-polarised): 56 min on 16 vCPUs (Intel Xeon)."]}}